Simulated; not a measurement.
{"formula": "CaAuGa", "space_group": "Pnma", "property": "surface energy and work function", "of": {"face": "(1 0 0)", "terminations": ["half a plane of Ca, with Ca at 0.09 Å beneath it as cut", "half a plane of Ca, with Ga at 1.27 Å beneath it as cut"]}, "method": {"name": "r²SCAN on a slab", "program": "dft", "known_error": "In our r²SCAN tests, work functions were 0.2 eV too low on average and up to 0.7 (37 faces of 16 crystals), and five elements' mean surface energies within 21% of measurement; compounds' are untested."}, "notes": ["The surface stress is rough: in our test on one face of a metal, it went from 0.8 to 1.9 N/m with the mesh and the thickness.", "The cut leaves half of one plane on each side, and a face that ends in a whole plane can have very different values.", "The cut breaks 17.2 Ca–Au (3.08 to 3.39 Å), 17.2 Ca–Ga (3.14 to 3.35 Å), 8.6 Ca–Ca (3.73 to 3.81 Å) and 5.7 Au–Ga (2.81 Å) bonds per nm², for the two new faces together.", "The slab's two sides differ, so its energy and stress are their means, and any pair of numbers is in the order of the terminations.", "The slab is bare and stoichiometric. A learned potential (PET-OMat) chose its cut and starting positions, from which r²SCAN relaxed it, with its middle held. A reconstruction may have been missed, and no other thickness was tried.", "The values leave out spin–orbit coupling.", "The remaining notes are on the crystal's structure and ground state.", "A real form can lie above another if it is made at high pressure or temperature. DFT can also misrank two forms, as r²SCAN puts rutile above anatase, and hcp Co above bcc."], "caution": "The crystal's structure or ground state is in some doubt; see the notes after the results.", "values": {"mean_surface_energy_J_per_m2": 1.02, "work_function_eV": [2.57, 3.23], "mean_tensile_surface_stress_averaged_over_directions_N_per_m": 0.4, "outer_atoms_move_out_from_slab_middle_A": [{"Ca": -0.16}, {"Ca": -0.19}]}, "structure": {"cell": {"a": 7.298, "b": 4.548, "c": 7.666}, "sites": [["Ca", "4c", 0.0062, 0.25, 0.1994], ["Au", "4c", 0.2956, 0.25, 0.907], ["Ga", "4c", 0.1802, 0.25, 0.5802]], "relaxed_in": "r²SCAN", "starting_structure": "a measured one from the Crystallography Open Database", "slab": {"atoms": 48, "thickness_A": 14.6, "surface_cell": {"a": 4.55, "b": 15.33, "gamma": 90.0}}}, "ground_state": {"method": "r²SCAN", "program": "dft", "energy_above_hull_meV_per_atom": 7, "magnetic_order": "none"}, "notes_on_the_results": {"notes": ["Another cut of this face gives 1.01 J/m², as the mean of its two sides.", "Another cut of this face gives 1.03 J/m².", "The remaining notes are on the crystal's structure and ground state.", "The crystal lies 7 meV per atom above another structure of this formula, one built by analogy with a form of AcAuGa, in space group Imm2."]}, "run_times": {"this_property": ["The learned potential PET-OMat, first guess at the structure, which DFT may not use (12 atoms): 15 s on 4 vCPUs (Intel Xeon).", "The learned potential PET-OMat, screening and relaxations of candidate slabs, 3 runs (at most 112 atoms): from 40 s (1 face) to 3.6 min (14 faces) on 16 vCPUs, summing to 5.5 min.", "r²SCAN relaxation in a fixed cell, 2 runs (24 atoms, cell with vacuum, 4 steps): 2.0 min (32 k-points) and 2.2 min (40 k-points) on 4 vCPUs.", "r²SCAN relaxation in a fixed cell, 3 runs (cell with vacuum): from 31 s (24 atoms, 40 k-points, 4 steps) to 3.0 min (48 atoms, 24 k-points, 5 steps) on 16 vCPUs (AMD EPYC), summing to 4.4 min.", "r²SCAN single point, 2 runs: 1.7 min (24 atoms, 72 k-points, cell with vacuum) and 2.2 min (12 atoms, 936 k-points) on 4 vCPUs (Intel Xeon).", "r²SCAN single point, 6 runs: from 15 s (12 atoms, 864 k-points) to 3.4 min (48 atoms, 48 k-points, cell with vacuum) on 16 vCPUs (AMD EPYC), summing to 7.0 min.", "r²SCAN single point (24 atoms, 96 k-points, cell with vacuum): 5 s on one H100 GPU.", "Together these used 5.1 vCPU-hours and 5 s of an H100.", "These runs were for 5 cuts of its faces together."]}}